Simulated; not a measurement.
{"formula": "Sc4Co7Si6", "space_group": "Im-3m", "property": "orbital make-up of the electronic states", "method": {"name": "r²SCAN, with Löwdin's projections of the states", "program": "our DFT code", "known_error": "In our tests on 61 crystals, our DFT code and VASP agreed within 0.05 eV on a centre and 1 point on a share nine times in ten, but another choice of orbitals often changes a share by 10 to 60% of itself, and typically moves a centre by 0.1 eV, or by 0.3 for an early metal's d and 0.7 for a metal's p."}, "notes": ["Our DFT code projects the states on free atoms' orbitals, made orthogonal by Löwdin's method, and our own script averages over energy, so counts and shares are approximate.", "A shell's centre is the mean energy of the middle 80% of its filled states, over all its element's atoms, and its marks are the means around their 10% and 90% points. Its count includes its share of the bonds, so a formally empty shell has one too.", "Energies are from the Fermi level, and states are counted down to −12 eV, or −17 for Sc 3d and Si 3p. A shell may have gaps between its marks, so its centre is a mean and needn't be a level. Weight in a distant band can pull a mark far out, and the centre too.", "Densities of states are of both spins, and are converged to about 5%, except beside narrow peaks and in dips. Those at the Fermi level are averaged over about 0.1 eV, so beside a steep edge they take in its tail.", "The rest of the states lies in shells that aren't named, such as most elements' outer s, or in no orbital, as between the atoms. Most metals' empty p shells aren't projected on, so their neighbours' counts and shares take in part of that weight.", "The d shell of Sc is wide enough to take in part of the neighbours' states, so its weight in the filled states and at the Fermi level can be too high.", "The remaining notes are on the crystal's structure and ground state.", "r²SCAN puts the magnetic metals Cr, Fe and Co too low in energy beside many of their compounds, so one that has been made can seem unstable, most of all where that element is among its competing phases."], "caution": "The crystal's structure or ground state is in some doubt; see the notes after the results.", "structure": {"cell": {"a": 7.653}, "sites": [["Sc", "8c", 0.25, 0.25, 0.25], ["Co", "2a", 0, 0, 0], ["Co", "12d", 0.25, 0, 0.5], ["Si", "12e", 0.3232, 0, 0]], "relaxed_in": "r²SCAN", "starting_structure": "a calculated one from the Open Quantum Materials Database"}, "values": {"filled_shells": {"Sc 3d": {"electrons_per_atom": 2.0, "centre_eV": -2.43, "lower_mark_eV": -6.2, "upper_mark_eV": -0.5}, "Co 3d": {"electrons_per_atom": 8.0, "centre_eV": -1.72, "lower_mark_eV": -3.6, "upper_mark_eV": -0.6}, "Si 3p": {"electrons_per_atom": 3.1, "centre_eV": -3.4, "lower_mark_eV": -6.4, "upper_mark_eV": -1.0}}, "states_at_the_fermi_level_per_eV_per_atom": 0.47, "mean_states_per_eV_per_atom_in_ranges_from_the_fermi_level": {"−1.5 to 0 eV": 1.2, "−0.3 to 0 eV": 0.51, "0 to 0.3 eV": 0.5, "0 to 1.5 eV": 0.48}, "shares_at_the_fermi_level_percent": {"Co 3d": 50, "Sc 3d": 22, "Si 3p": 15, "the rest": 13}, "states_at_the_fermi_level_per_eV_per_atom_of_its_element": {"Sc 3d": 0.44, "Co 3d": 0.57, "Si 3p": 0.2}}, "ground_state": {"method": "r²SCAN", "program": "our DFT code", "energy_above_hull_meV_per_atom": 36, "magnetic_order": "antiferromagnetic"}, "notes_on_the_results": {"notes": ["Within 1.5 eV of the Fermi level the density of states, per eV and atom and averaged over about 0.1 eV, is highest (1.91) at the lower end of that range. Unaveraged, it is under 0.002, as in a gap or a very light band, from about +0.37 to +0.72 eV.", "The remaining notes are on the crystal's structure and ground state.", "DFT often gives a metal weak moments that the real one lacks, so this one's may not be real."]}, "run_times": {"this_property": ["Our DFT code, r²SCAN single point with density of states (34 atoms, 5×5×5 k-mesh, 9×9×9 k-mesh for the density of states, spin-polarised): 94 s on 16 vCPUs (AMD EPYC)."]}}